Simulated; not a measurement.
{"formula": "AgAuSnSe4", "space_group": "Imma", "property": "Mössbauer parameters", "of": {"nucleus": "197Au"}, "method": {"name": "r²SCAN+rVV10", "program": "dft", "known_error": "Those of linear gold(I) were 11 to 38% too small, and those of square-planar gold(III) up to 1.9 mm/s off, most of all where the measured one is near zero."}, "notes": ["Spin–orbit coupling is left out, which can move the gradients at and beside Au and Sn. In our tests it moved some heavy elements' by next to nothing, and Bi's in Bi₂Se₃ by over half."], "values": {"sites": {"Au": {"isomer_shift_mm_per_s": null, "quadrupole_splitting_mm_per_s": 0.7, "Vzz_1e21_V_per_m2": 6.47, "asymmetry": 0.36, "Vzz_axis": "along c (towards a neighbouring Se)"}}}, "structure": {"cell": {"a": 8.148, "b": 8.134, "c": 10.379}, "sites": [["Ag", "4e", 0, 0.25, 0.6116], ["Au", "4a", 0, 0, 0], ["Sn", "4c", 0.25, 0.25, 0.25], ["Se", "8h", 0, 0.019, 0.2462], ["Se", "8i", 0.22, 0.25, -0.0027]], "relaxed_in": "r²SCAN+rVV10", "starting_structure": "a calculated one from the Alexandria database"}, "ground_state": {"method": "r²SCAN+rVV10", "program": "dft", "energy_above_hull_meV_per_atom": 88, "magnetic_order": "none"}, "notes_on_the_results": {"notes": ["The parameters are for atoms at rest. Velocities are for the γ ray of 77.3 keV. The splitting has the sign of eQVzz, for the ground level's tabulated quadrupole moment Q of +547 mb (Stone, IAEA, INDC(NDS)-0833, 2021).", "At Au the isomer shift comes out as −0.54 mm/s.", "By Löwdin's projections in the DFT code, Au's d orbitals hold 9.49 electrons, and dxy + dx²−y² − (dxz + dyz)/2 − dz² is +0.19, with z along the axis of Vzz. These counts move charge from anions to cations, so they compare only between sites with like neighbours, and to about 0.03 electron. A positive imbalance makes Vzz more positive, but uneven p orbitals, which aren't counted, often outweigh it.", "The isomer shift is against a source in Pt, from the density at the nucleus by a straight line that is fitted to the measured shifts of 12 sites. It misses those by nearly a fifth of their range, so the shift isn't given as a value."]}, "run_times": {"this_property": ["r²SCAN+rVV10 single point with electric field gradients (14 atoms, 8×8×8 k-mesh): 2.4 min on 4 vCPUs (Intel Xeon).", "r²SCAN+rVV10 single point with electric field gradients on a coarser k-mesh as a check (14 atoms, 288 k-points): 71 s on 4 vCPUs (Intel Xeon).", "r²SCAN+rVV10 single point (14 atoms, 288 k-points): 22 s on 16 vCPUs (Intel Xeon).", "Together these used 20 vCPU-minutes."]}}